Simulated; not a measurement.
{"formula": "Ba2TaN3", "space_group": "C2/c", "property": "core-level shift in X-ray photoemission", "of": {"line": "N 1s", "reference": "TiN, in space group 225"}, "method": {"name": "r²SCAN without spin–orbit coupling, with a core electron taken out of one atom in a supercell of 72 atoms, and the valence electrons relaxed (ΔSCF). Our own script subtracts the reference crystal's result", "program": "VASP 6.6.1, with our DFT code and pydefect 0.10.1 for a charged supercell's images", "known_error": "In our tests on 31 lines of mostly covalent crystals with a gap and no oxygen or halogen, it missed the measured shifts by 0.3 eV on average, usually too high, and by about 0.9 in diamond, AlN and ZnS, while in ionic oxides most shifts were about 1 eV too high."}, "notes": ["The hole leaves the supercell charged. The screening part includes a correction of +0.31 eV for its periodic images, with the electrons' permittivity of 5.5 to 5.8 that our DFT code gives in r²SCAN.", "Counted from the valence band's top, as the known error's measurements of such crystals are too, a shift tells as much of that top as of the atom's charge. Counted from the Fermi level, as most spectra are, the line would lie higher by up to that top's real distance from the conduction band. The top is r²SCAN's, whose error differs between kinds of state, so a small shift between two crystals with unlike tops may be the functional's.", "The sites of N are numbered as the structure lists them, and a value without a site is the mean over its atoms.", "A positive shift is a higher binding energy than the reference's. The initial-state part is from the level's depth in the ground state, and the screening part is positive where the hole is screened less well than in the reference. Satellites, vibrations and surfaces are left out.", "The level's depth is from the crystal's own cell, and the screening part from two runs of the supercell with the same settings, with the hole and without. There the hole's atom is a species of its own, and the others may have softer PAW files.", "The reference was calculated at its measured structure.", "The remaining notes are on the crystal's structure and ground state.", "One of its competing phases is an azide, and r²SCAN makes azides too stable beside N₂. So an azide can seem stable though the real one would release energy by giving off N₂.", "The gap in r²SCAN is typically 20 to 30% too narrow, by our tests."], "structure": {"cell": {"a": 6.171, "b": 11.853, "c": 13.303, "beta": 91.19}, "sites": [["Ba", "8f", 0.2435, 0.1141, 0.4238], ["Ba", "8f", 0.2495, 0.1977, 0.859], ["Ta", "8f", 0.2403, 0.4972, 0.3336], ["N", "4e", 0, 0.0072, 0.25], ["N", "4e", 0, 0.5599, 0.25], ["N", "8f", 0.1911, 0.3428, 0.3713], ["N", "8f", 0.2255, 0.0903, 0.0503]], "relaxed_in": "r²SCAN", "starting_structure": "a calculated one from the Materials Project"}, "values": {"binding_energy_from_the_valence_band_top_eV": 394.6, "binding_energy_shift_eV": -2.57, "initial_state_part_eV": -3.0, "screening_part_eV": 0.43, "binding_energy_from_the_valence_band_top_by_site_eV": {"N1": 395.15, "N2": 395.15, "N3": 394.29, "N4": 394.36}, "binding_energy_shift_by_site_eV": {"N1": -2.02, "N2": -2.02, "N3": -2.88, "N4": -2.81}, "initial_state_part_by_site_eV": {"N1": -2.56, "N2": -2.54, "N3": -3.26, "N4": -3.19}, "screening_part_by_site_eV": {"N1": 0.54, "N2": 0.51, "N3": 0.38, "N4": 0.38}, "counted_from": "the valence band's top", "reference_counted_from": "the Fermi level"}, "ground_state": {"method": "r²SCAN", "program": "our DFT code", "energy_above_hull_meV_per_atom": 0, "magnetic_order": "none"}, "run_times": {"this_property": ["Our DFT code, r²SCAN DFPT permittivity and Born charges with their ground state (24 atoms, 48 k-points, further k-points of its own for the field's response): 40 s on 16 vCPUs (AMD EPYC).", "pydefect, image-charge correction: 2 s on 4 vCPUs (AMD EPYC).", "Its runs, timed or not, include those on its reference."]}}